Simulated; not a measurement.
{"formula": "MgFe2O4", "space_group": "P4_122", "property": "magnetic ordering temperature, exchange couplings and magnons", "method": {"name": "r²SCAN linear response, with a classical Monte Carlo", "program": "The DFT code and UppASD 6.0.2"}, "notes": ["The spins are turned slightly, with all the electrons free to relax, and the energy is mapped on E = −Σ J e·e over pairs of unit vectors, so a positive J favours parallel spins.", "The response leaves out the U with which the crystal was relaxed.", "The Curie–Weiss temperature is much rougher than an ordering temperature, and can have the wrong sign where couplings compete.", "A coupling's neighbours are the number of such pairs that an atom of its first site has, on average.", "With the same couplings, quantum spins S would have mean-field and Curie–Weiss temperatures (S + 1)/S times as large as these classical ones.", "An element's sites are numbered as they come in the structure.", "The remaining notes are on the crystal's structure and ground state.", "In our tests on oxides, the gap in r²SCAN with a U missed measured ones by 0.5 eV on average, and was about as often too wide as too narrow.", "r²SCAN+U can choose the wrong magnetic order, or give one to a crystal that really has none."], "structure": {"cell": {"a": 5.926, "c": 8.375}, "sites": [["Mg", "4a", 0, 0.2476, 0], ["Fe", "4b", 0.5, 0.2443, 0], ["Fe", "4c", 0.2502, 0.2502, 0.375], ["O", "8d", 0.0137, 0.2563, 0.7525], ["O", "8d", 0.2556, 0.4891, 0.9913]], "relaxed_in": "r²SCAN+U (U = 2.5 eV on Fe)", "starting_structure": "a calculated one from the Open Quantum Materials Database"}, "values": {"curie_temperature_K": 703, "mean_field_temperature_K": 1020, "curie_weiss_temperature_K": -1100, "model_keeps_the_order": true, "magnon_bandwidth_meV": 118, "mean_spins_with_what_they_induce_μB": {"Fe1": 4.71, "Fe2": 4.71}, "chief_couplings": [{"pair": "Fe1–Fe1", "distance_Å": 3.0, "neighbours": 2, "spins": "parallel", "J_meV": 0.6}, {"pair": "Fe1–Fe2", "distance_Å": 3.45, "neighbours": 2, "spins": "opposed", "J_meV": -55.9}, {"pair": "Fe1–Fe2", "distance_Å": 3.47, "neighbours": 2, "spins": "opposed", "J_meV": -42.6}, {"pair": "Fe1–Fe2", "distance_Å": 3.5, "neighbours": 2, "spins": "opposed", "J_meV": -38.9}, {"pair": "Fe2–Fe2", "distance_Å": 3.63, "neighbours": 4, "spins": "parallel", "J_meV": -1.4}, {"pair": "Fe2–Fe2", "distance_Å": 5.93, "neighbours": 2, "spins": "parallel", "J_meV": -2.8}, {"pair": "Fe2–Fe2", "distance_Å": 5.93, "neighbours": 8, "spins": "parallel", "J_meV": -1.8}, {"pair": "Fe2–Fe2", "distance_Å": 5.93, "neighbours": 2, "spins": "parallel", "J_meV": -1.0}, {"pair": "Fe2–Fe2", "distance_Å": 6.95, "neighbours": 6, "spins": "parallel", "J_meV": 1.4}, {"pair": "Fe2–Fe2", "distance_Å": 6.95, "neighbours": 6, "spins": "parallel", "J_meV": 0.0}]}, "measured": ["Measured on MgFe2O4 (Fd-3m): Curie temperature 713 K (ferrimagnetic).", "Measured on MgFe2O4 (spinel, Fd-3m): Curie temperature 440 °C (0.11 Mg on A sites).", "Measured on MgFe2O4 (spinel, Fd-3m): Curie temperature 440 °C."], "ground_state": {"method": "r²SCAN+U", "program": "dft", "energy_above_hull_meV_per_atom": 0, "magnetic_order": "ferrimagnetic"}, "notes_on_the_results": {"notes": ["In this calculation it is an insulator.", "All of one atom's couplings add up to: Fe1 +272, Fe2 +254 meV. In such a sum each counts as positive where it favours this order. The model fades them out between 7 and 14 Å, and each sum is of the faded ones, though the chief couplings are given whole. In the model, parallel spins lie 274 meV per spin above this order, with the structure held.", "In the model this order is stable against every small turn, so no spiral, canting or other order lies lower.", "The magnons are from linear spin-wave theory without anisotropy, and long waves travel at 33 km/s.", "The response is on a k-mesh of 64 points, with a smearing of 0.05 eV.", "For Cr, Mn, Fe and Ni, r²SCAN's couplings are usually too strong (judging by Alaei et al., arXiv:2504.15764). Classical spins order too low, which partly hides that in the temperature."]}, "run_times": {"this_property": ["r²SCAN single point (28 atoms, 64 k-points, spin-polarised, light settings): 43 s on 4 vCPUs (Intel Xeon).", "r²SCAN single point with exchange couplings (28 atoms, 64 k-points, spin-polarised): 3.9 min on 16 vCPUs (Intel Xeon).", "UppASD, classical Heisenberg Monte Carlo temperature scan with the model's ground state and spin waves (8 spins and 1,280 couplings per cell, supercells of some thousands of spins): 2.8 min on 2 vCPUs (AMD EPYC).", "Together these used 70 vCPU-minutes."]}}